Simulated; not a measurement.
{"formula": "CaIr3Si7", "space_group": "R-3c", "property": "Bader charges", "method": {"name": "r²SCAN, with Bader's analysis of the density", "program": "our DFT code", "known_error": "In our tests on over 100 crystals, our DFT code's and VASP's mean charges of an element differed by 0.01 e in the median, and by about 0.3 e at most, in perchlorates, where our DFT code's match a calculation with all the electrons."}, "notes": ["Sites are numbered by element in the order of the structure's list, and are given only where an element's atoms differ by 0.05 e or more.", "A Bader charge is not an oxidation state: in a salt it's usually smaller, and in an alloy it also counts how the atoms share the space.", "Our own script averages the atoms' charges, and gives any maximum of the density on a bond between two like atoms of a non-metal or metalloid to those atoms.", "Electrons between the atoms, as in an electride, count as an atom's unless the density has a maximum there.", "The values leave out spin–orbit coupling."], "structure": {"cell": {"a": 7.601, "c": 20.002}, "sites": [["Ca", "6b", 0, 0, 0], ["Ir", "18e", 0.3206, 0, 0.25], ["Si", "6a", 0, 0, 0.25], ["Si", "36f", 0.0129, 0.2016, 0.1372]], "relaxed_in": "r²SCAN", "starting_structure": "a calculated one from the Materials Project"}, "values": {"mean_charges_e": {"Ca": 1.39, "Ir": -1.78, "Si": 0.57}, "charges_of_unlike_sites_e": {"Si1": 0.81, "Si2": 0.53}, "mean_basin_volumes_Å3": {"Ca": 11.6, "Ir": 22.2, "Si": 12.6}}, "ground_state": {"method": "r²SCAN", "program": "our DFT code", "energy_above_hull_meV_per_atom": 0, "magnetic_order": "none"}, "run_times": {"this_property": ["Our DFT code, r²SCAN single point with Bader charges (22 atoms, 320 k-points): 29 s on 16 vCPUs (AMD EPYC)."]}}